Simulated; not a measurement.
{"formula": "Sc4MnRu3", "space_group": "I4/mmm", "property": "magnetic moments under pressure", "method": {"name": "r²SCAN, from cells of slightly less and more volume with the shape and atoms relaxed, at 0 K", "program": "dft", "known_error": "In our tests of r²SCAN on three strongly magnetic metals, the net moment's fall with pressure was within 12% of the measured one in two of them, but three times too small in YFe₂, and in 29 crystals whose d ln m/d ln V was 1 or more, another meta-GGA found no magnetic order in half, and typically differed by a factor of two in the rest."}, "notes": ["The remaining notes are on the crystal's structure and ground state.", "r²SCAN can give a metal moments that are too large, or that the real one lacks, and can choose the wrong order."], "values": {"log_moment_slope_with_log_volume": 0.7, "hydrostatic_bulk_modulus_GPa": 126}, "structure": {"cell": {"a": 4.56, "c": 12.983}, "sites": [["Sc", "8g", 0, 0.5, 0.1307], ["Mn", "2a", 0, 0, 0], ["Ru", "2b", 0, 0, 0.5], ["Ru", "4e", 0, 0, 0.2464]], "relaxed_in": "r²SCAN", "starting_structure": "a calculated one from the Alexandria database"}, "ground_state": {"method": "r²SCAN", "program": "dft", "energy_above_hull_meV_per_atom": 0, "magnetic_order": "antiferromagnetic"}, "notes_on_the_results": {"notes": ["With 2% less and more volume (steps of 0.02 in ln V), and the shape and atoms relaxed, in the same magnetic order, the pressure changes by +2.64 and −2.42 GPa, which is a bulk modulus of 126 GPa. Each 1% of volume changes a by 0.30% and c by 0.39%.", "The integral of the spin density's size, which is 0.65 μB per atom, changes by −1.42% when squeezed and by +1.37% when stretched, so d ln m/d ln V is 0.70."]}, "run_times": {"this_property": ["r²SCAN relaxation in a fixed cell, 7 runs (16 atoms, 392 k-points, spin-polarised): from 61 s (1 step) to 3.1 min (3 steps) on 16 vCPUs (Intel Xeon), summing to 13 min."]}}